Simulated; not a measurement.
{"formula": "Ti8IrSi2", "space_group": "C2/m", "property": "electric field gradients and quadrupole couplings", "method": {"name": "r²SCAN", "program": "dft", "known_error": "These runs use's own PAW data, which differ from the ground state's."}, "notes": ["The gradients are for atoms at rest. Vzz is the tensor's principal value of largest size. A coupling is the size of eQVzz/h, for the isotope's tabulated quadrupole moment Q (Stone, IAEA, INDC(NDS)-0833, 2021). A site's number counts its element's sites in the structure's order.", "Spin–orbit coupling is left out, which can move the gradients at and beside Ir. In our tests it moved some heavy elements' by next to nothing, and Bi's in Bi₂Se₃ by over half."], "caution": "Some of these results are doubtful; see the notes after them.", "structure": {"cell": {"a": 14.57, "b": 3.968, "c": 6.664, "beta": 114.3}, "sites": [["Ti", "4i", 0.0865, 0, 0.4529], ["Ti", "4i", 0.1734, 0, 0.9198], ["Ti", "4i", 0.318, 0, 0.7271], ["Ti", "4i", 0.4658, 0, 0.2067], ["Ir", "2a", 0, 0, 0], ["Si", "4i", 0.3094, 0, 0.3281]], "relaxed_in": "r²SCAN", "starting_structure": "a calculated one from the Alexandria database"}, "values": {"sites": {"Ti1": {"Vzz_1e21_V_per_m2": -4.09, "asymmetry": 0.05, "isotope": "49Ti", "quadrupole_coupling_size_MHz": 24.4, "highest_NQR_line_MHz": 5.23}, "Ti2": {"Vzz_1e21_V_per_m2": -1.65, "asymmetry": 0.8, "isotope": "49Ti", "quadrupole_coupling_size_MHz": 9.88, "highest_NQR_line_MHz": 1.97}, "Ti3": {"Vzz_1e21_V_per_m2": -4.37, "asymmetry": 0.74, "isotope": "49Ti", "quadrupole_coupling_size_MHz": 26.1, "highest_NQR_line_MHz": 5.27}, "Ti4": {"Vzz_1e21_V_per_m2": 3.27, "asymmetry": 0.66, "isotope": "49Ti", "quadrupole_coupling_size_MHz": 19.6, "highest_NQR_line_MHz": 3.99}, "Ir": {"Vzz_1e21_V_per_m2": 15.2, "asymmetry": 0.77, "Vzz_axis": "along b", "isotope": "191Ir", "quadrupole_coupling_size_MHz": 301, "highest_NQR_line_MHz": 165}, "Si": {"Vzz_1e21_V_per_m2": 1.55, "asymmetry": 0.97}}}, "ground_state": {"method": "r²SCAN", "program": "dft", "energy_above_hull_meV_per_atom": 102, "magnetic_order": "none"}, "notes_on_the_results": {"notes": ["By Löwdin's projections in the DFT code, Ir's d orbitals hold 7.96 electrons, and dxy + dx²−y² − (dxz + dyz)/2 − dz² is −0.04, with z along the axis of Vzz. These counts move charge from anions to cations, so they compare only between sites with like neighbours, and to about 0.03 electron. A positive imbalance makes Vzz more positive, but uneven p orbitals, which aren't counted, often outweigh it.", "The gradient at Ir is less sure than the known error says.", "At Ti1, Ti2, Ti3, Ti4 and Si, a coarser mesh of k-points may change the gradient by up to a quarter, or by 0.04 × 10²¹ V/m² where it is small.", "Where the asymmetry is near 1, Vzz's sign and axis say little."]}, "run_times": {"this_property": ["r²SCAN single point with electric field gradients (11 atoms, 1,152 k-points): 3.9 min on 4 vCPUs (Intel Xeon).", "r²SCAN single point with electric field gradients on a coarser k-mesh as a check (11 atoms, 512 k-points): 49 s on 4 vCPUs (Intel Xeon).", "r²SCAN single point (11 atoms, 512 k-points): 27 s on 16 vCPUs (Intel Xeon).", "Together these used 26 vCPU-minutes."]}}